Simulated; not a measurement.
{"material": "amorphous ZrO₂", "defect": "interstitial Ag", "method": "These results are calculated by density functional theory, in the hybrid HSE06 unless a key names another functional. The film is modelled by 6 periodic cells, with no surface, which were chosen from 12 for a low energy and a wide gap. First the learned potential PET-MAD-S 1.6 quenched them from the melt at about 70 K/ps, with springs to keep hot anions from pairing. r²SCAN then aged each by keeping whichever of over 100 local disturbances lowered it, and r²SCAN+rVV10 relaxed it to zero stress. Plain r²SCAN then relaxed its atoms once more. Each site is a random hollow of a cell. The film only relaxes about the defect, and isn't melted or annealed with it, so an impurity that was there during growth may be bonded otherwise. The search can move the defect by a bond or more, and to another place at each charge. Our plane-wave PAW DFT code relaxed each charge at fixed volume and spin, first in r²SCAN (500 eV) from distorted starts and from the neighbouring charges' structures, and then in HSE06 (450 eV) from the best of those, and at some sites also from the bond that two holes make in the cell with nothing added, at Γ. Spin–orbit coupling and zero-point motion are left out. Charged cells have Kumagai and Oba's correction, and vertical levels that of Gake et al., both in our own code, with the film's dielectric constants from perturbation theory in r²SCAN, at Γ in one to three of its cells. A carrier that is trapped away from the defect gets a point charge of its own, even in a neutral cell. Where such a neutral has one pair and no spin, the defect's point charge is shifted by the dipole of the ions' moves. With a distant carrier the correction is rough, and can be off by more than the error stated below.", "known_error": "In our tests, mostly on vacancies, H and main-group guests in oxides and nitrides, a site's thermodynamic level in HSE06 moved by 0.05 eV in VASP at the same structures (root mean square), by 0.2 in a cell four times as large, and by 0.2 with 60% more starts, which moved a mean of six sites by 0.1. Most hardly moved, and a few by 1 eV or more. Those starts moved HSE06's vertical levels by 0.4 eV, and formation energies in both HSE06 and r²SCAN by 0.2, apart from two sites in Si₃N₄. Where we compared them, HSE06's gaps of such cells lay from about 1.5 eV under measured ones (SiO₂ and AlN) to about 1 over (Nb₂O₅), so whether a level near an edge is in a real film's gap isn't settled.", "check_against_measurements": "In HSE06, eleven vertical levels in amorphous oxides were 0.9 eV from measured absorption, photoemission and detrapping energies (root mean square), which misses our bar of 0.6, though an absorption also has the attraction that these leave out. The error in a change was 1.2 eV, against 2.1 for predicting none. HSE06's thermodynamic levels in two silicate glasses failed against redox potentials in melts: under 80% of pairs were in order, and changes were worse than predicting none. A melt compensates each charge and these cells don't, and the errors follow the defect's charge, by about 1 eV for each unit.", "definitions": "A level is the Fermi level at which two relaxed charges are equal in energy, whatever barrier lies between them. A vertical level keeps the atoms of its first charge, and has no attraction between electron and hole. Each method's edges are its own highest filled and lowest empty levels of the same cell with nothing added. They can be tail states, and they and the film's own traps can lie on the miscoordinated atoms that a fast quench leaves. U is the level at which a charge gains an electron less that at which it loses one. It is given only at sites where every carrier is on or beside the defect, and the spin on the Ag changes in both steps with no bond between anions made or broken, so its mean needn't be the difference of the mean levels. A carrier counts as spread if under about half of it lies in a sphere of 15 atoms' volume. So small a cell can't hold a shallow, hydrogen-like state. A state with no unpaired electron is spin-restricted. Each method has its own state of each charge, which is the lowest that it found before any correction, except that one with a spread carrier has to be 0.7 eV lower to count, and one with a carrier trapped elsewhere 0.5 eV. Charges that weren't tried can be lower, as the film itself can trap further carriers. A bond is any contact within 0.45 Å of the covalent radii's sum that no third atom bridges at over 80°. But two cations, or two anions, that have two N or O neighbours in common count as bonded only if they share a filled orbital near the gap. Formation energies have the Fermi level at the method's own valence edge, and exchange atoms with fcc Ag. They leave out what the glass itself gained, where undoing the defect shows a gain. If the Ag held all the change, its formal valence would be the charge. An atom's spin or share is that in its Voronoi cell. Where a state lists contacts between the film's cations, two that have an N or O neighbour in common appear only if they share a filled orbital near the gap. A real bond can be missing from that list.", "charges_tried": ["+3", "+2", "+1", "0", "−1"], "site": "1 of 6", "place_angstrom": [1.91, 7.81, 3.83], "the_host_cells_atoms_by_number_of_bonds_in_r2scan": {"O": {"2": 1, "3": 48, "4": 23}, "Zr": {"5": 1, "6": 12, "7": 23}}, "structure_before_relaxing_made_from_the_r2scan_host": {"lattice_angstrom": [[10.781, -0.243, 0.271], [-0.239, 11.402, 0.036], [0.272, 0.034, 10.858]], "positions_angstrom": {"O1": [11.08, 0.84, 10.55], "O2": [0.97, 1.37, 7.25], "O3": [10.12, 6.13, 8.56], "O4": [5.57, 4.63, 1.1], "O5": [1.54, 9.35, 1.35], "O6": [9.0, 8.12, 9.72], "O7": [5.75, 11.24, 7.45], "O8": [2.54, 5.81, 5.42], "O9": [9.94, 6.13, 0.72], "O10": [10.01, 3.56, 1.99], "O11": [0.52, 10.02, 9.43], "O12": [8.1, 4.27, 5.64], "O13": [11.04, 8.69, 3.85], "O14": [5.45, 4.95, 3.89], "O15": [10.36, 9.97, 7.36], "O16": [4.99, 7.62, 0.93], "O17": [-0.52, 7.84, 6.15], "O18": [5.62, 1.86, 1.36], "O19": [8.41, 4.07, 10.84], "O20": [6.07, 11.73, 3.92], "O21": [2.15, 5.17, 8.2], "O22": [10.06, 2.67, 4.63], "O23": [7.68, 6.67, 6.72], "O24": [0.89, 3.88, 10.21], "O25": [4.41, 1.62, 6.08], "O26": [2.54, 5.73, 0.32], "O27": [3.29, 10.88, 4.7], "O28": [9.12, -0.2, 4.6], "O29": [1.23, 0.35, 2.14], "O30": [2.76, -0.11, 10.47], "O31": [3.28, 3.02, 0.6], "O32": [5.83, 7.79, 3.59], "O33": [5.27, 1.02, 9.83], "O34": [-0.43, 5.56, 4.37], "O35": [0.93, 6.89, 2.11], "O36": [8.14, 5.87, 2.97], "O37": [4.39, 6.22, 8.71], "O38": [1.71, 8.08, 8.19], "O39": [9.53, 9.22, 1.45], "O40": [6.79, 6.54, 9.44], "O41": [3.18, 8.34, 5.77], "O42": [7.19, 1.91, 5.92], "O43": [7.02, 2.24, 8.62], "O44": [8.09, 4.61, 8.17], "O45": [1.83, 4.36, 2.76], "O46": [7.95, 9.43, 6.35], "O47": [5.34, 3.95, 9.29], "O48": [3.11, 2.7, 8.68], "O49": [8.62, 0.52, 7.54], "O50": [9.14, 12.41, 2.06], "O51": [3.34, 8.42, 10.37], "O52": [5.46, 3.86, 6.73], "O53": [7.6, 7.27, 0.99], "O54": [1.35, 13.51, 4.16], "O55": [4.26, 8.84, 8.1], "O56": [7.71, 1.47, 0.09], "O57": [8.6, 8.17, 4.15], "O58": [2.2, 3.26, 6.22], "O59": [4.01, -0.4, 2.04], "O60": [6.9, -1.09, 1.78], "O61": [2.76, 11.06, 7.49], "O62": [4.19, 2.66, 3.62], "O63": [8.66, 10.75, 9.94], "O64": [9.89, 2.33, 8.91], "O65": [3.8, 6.16, 2.57], "O66": [6.35, 9.64, 9.93], "O67": [5.17, 6.74, 6.21], "O68": [7.3, 2.79, 3.3], "O69": [0.91, -0.24, 4.74], "O70": [3.38, 8.62, 3.16], "O71": [10.54, 3.9, 6.92], "O72": [5.75, 9.67, 5.21], "Zr73": [6.19, 6.28, 2.16], "Zr74": [4.95, 2.17, 7.93], "Zr75": [7.76, 9.18, 0.33], "Zr76": [7.16, 0.15, 9.12], "Zr77": [3.02, 6.83, 7.28], "Zr78": [8.75, 6.02, 10.06], "Zr79": [9.77, 7.43, 2.54], "Zr80": [0.27, 10.77, 0.55], "Zr81": [10.62, 0.96, 3.77], "Zr82": [2.57, 9.82, 9.11], "Zr83": [2.13, -1.22, 3.24], "Zr84": [5.73, 3.05, 4.8], "Zr85": [5.13, 9.99, 3.16], "Zr86": [10.4, 0.12, 8.64], "Zr87": [6.22, 5.5, 7.68], "Zr88": [3.86, 4.08, 2.33], "Zr89": [1.07, 3.33, 8.03], "Zr90": [9.64, 2.4, 0.26], "Zr91": [5.27, 7.92, 9.79], "Zr92": [7.38, -0.11, 5.74], "Zr93": [3.96, 6.89, 4.46], "Zr94": [7.01, 7.96, 5.35], "Zr95": [8.51, 2.8, 7.26], "Zr96": [2.76, 7.63, 1.37], "Zr97": [10.51, 8.19, 8.39], "Zr98": [3.4, 4.5, 9.7], "Zr99": [1.14, 4.1, 4.72], "Zr100": [0.68, 5.1, 1.08], "Zr101": [4.07, 1.07, 11.47], "Zr102": [4.12, 10.05, 6.43], "Zr103": [8.82, 4.11, 3.72], "Zr104": [6.63, 3.13, 10.69], "Zr105": [2.4, 1.22, 5.74], "Zr106": [7.3, 1.0, 2.21], "Zr107": [9.49, 5.68, 6.56], "Zr108": [9.9, 9.42, 5.4], "Ag109": [1.91, 7.81, 3.83]}}, "gap_in_hse06_ev": 5.28, "gap_in_r2scan_ev": 4.11, "levels": [{"charges": "+3/+2", "above_valence_edge_in_hse06_ev": 1.33, "below_conduction_edge_in_hse06_ev": 3.95, "above_valence_edge_in_r2scan_ev": 0.11, "notes_on_hse06": ["Here a carrier lies mainly on the film's atoms beyond the defect's first neighbours at charge +3, in a trap that the film has anyway or that the defect made."]}, {"charges": "+2/+1", "above_valence_edge_in_hse06_ev": 1.23, "below_conduction_edge_in_hse06_ev": 4.05, "above_valence_edge_in_r2scan_ev": 0.7}, {"charges": "+1/0", "above_valence_edge_in_hse06_ev": 4.51, "below_conduction_edge_in_hse06_ev": 0.77, "above_valence_edge_in_r2scan_ev": 3.67}, {"charges": "0/−1", "above_valence_edge_in_hse06_ev": 3.92, "below_conduction_edge_in_hse06_ev": 1.36, "above_valence_edge_in_r2scan_ev": 3.09}, {"charges": "+3/+1", "above_valence_edge_in_hse06_ev": 1.28, "below_conduction_edge_in_hse06_ev": 4.0, "above_valence_edge_in_r2scan_ev": 0.4, "notes_on_hse06": ["Here a carrier lies mainly on the film's atoms beyond the defect's first neighbours at charge +3, in a trap that the film has anyway or that the defect made."]}, {"charges": "+1/−1", "above_valence_edge_in_hse06_ev": 4.22, "below_conduction_edge_in_hse06_ev": 1.06, "above_valence_edge_in_r2scan_ev": 3.38}], "vertical_levels": [{"from_charge": "+2", "to_charge": "+3", "above_valence_edge_in_hse06_ev": -0.31, "below_conduction_edge_in_hse06_ev": 5.59, "notes_on_hse06": ["Here it lies within the valence band."]}, {"from_charge": "+2", "to_charge": "+1", "above_valence_edge_in_hse06_ev": 2.23, "below_conduction_edge_in_hse06_ev": 3.05}, {"from_charge": "+1", "to_charge": "+2", "above_valence_edge_in_hse06_ev": 0.3, "below_conduction_edge_in_hse06_ev": 4.98}, {"from_charge": "0", "to_charge": "+1", "above_valence_edge_in_hse06_ev": 2.7, "below_conduction_edge_in_hse06_ev": 2.58}, {"from_charge": "0", "to_charge": "−1", "above_valence_edge_in_hse06_ev": 4.71, "below_conduction_edge_in_hse06_ev": 0.57}, {"from_charge": "−1", "to_charge": "0", "above_valence_edge_in_hse06_ev": 3.08, "below_conduction_edge_in_hse06_ev": 2.2}], "u_by_charge_in_hse06_ev": {"+1": 3.28, "0": -0.59}, "states_in_hse06": [{"charge": "+3", "unpaired_electrons": 0, "carriers": "some trapped elsewhere in the film", "lowest_of_the_charges_tried_at_fermi_levels": "below 1.28 eV", "formation_energy_in_r2scan_ev": -1.92, "correction_included_in_hse06_ev": 1.41, "bonds_of_the_added_Ag": "O at 2.19, O at 2.22, O at 2.33, O at 2.38, O at 2.49 Å", "new_bonds_between_anions": ["O14–O36 at 1.46 Å"], "trapped_pairs": [{"what": "two holes, in a new bond", "mainly_on": [{"atom": "O14", "from_the_added_atom_angstrom": 5.4, "bonds": "O at 1.46, Zr at 2.23, Zr at 2.41, Zr at 2.79 Å"}, {"atom": "O36", "from_the_added_atom_angstrom": 4.8, "bonds": "O at 1.46, Zr at 2.22, Zr at 2.27, Zr at 2.48 Å"}]}], "other_minima": [{"uncorrected_energy_over_this_in_hse06_ev": 0.57, "unpaired_electrons": 0, "carriers": "on or beside the defect"}, {"uncorrected_energy_over_this_in_hse06_ev": 0.9, "unpaired_electrons": 2, "carriers": "on or beside the defect"}], "unpaired_electrons_tried_in_either_method": [0, 2], "starts": {"HSE06": 3, "r²SCAN": 20}, "largest_force_ev_per_angstrom": 0.033, "relaxed_positions_of_atoms_that_moved_over_0.15_angstrom": {"O5": [1.29, 9.21, 1.36], "O7": [5.85, 11.05, 7.37], "O9": [10.02, 6.34, 0.8], "O10": [9.89, 3.73, 1.96], "O12": [8.12, 4.08, 5.67], "O13": [11.26, 8.78, 3.96], "O14": [6.1, 5.23, 3.95], "O23": [7.61, 6.59, 6.51], "O26": [2.6, 5.64, 0.44], "O33": [5.22, 0.94, 9.71], "O35": [1.09, 6.84, 2.21], "O36": [7.41, 5.78, 3.67], "O39": [9.51, 9.5, 1.35], "O46": [8.04, 9.33, 6.13], "O57": [8.85, 8.11, 3.88], "O62": [4.32, 3.2, 3.74], "O65": [3.9, 6.1, 2.68], "Zr73": [6.05, 6.33, 2.01], "Zr79": [10.26, 7.87, 2.32], "Zr80": [0.31, 10.91, 0.46], "Zr83": [2.27, -1.08, 3.24], "Zr84": [5.9, 3.02, 4.91], "Zr88": [3.65, 4.09, 2.19], "Zr93": [4.04, 7.02, 4.5], "Zr94": [7.23, 7.85, 5.02], "Ag109": [1.12, 7.15, 4.68]}}, {"charge": "+2", "unpaired_electrons": 1, "carriers": "on or beside the defect", "formation_energy_in_r2scan_ev": -1.81, "correction_included_in_hse06_ev": 0.87, "bonds_of_the_added_Ag": "O at 2.06, O at 2.10, O at 2.36, O at 2.42, O at 2.45, O at 2.48 Å", "atoms_with_most_spin": [{"atom": "Ag109", "spin": 0.46}, {"atom": "O8", "spin": 0.16, "from_the_added_atom_angstrom": 2.1, "bonds": "Ag at 2.10, Zr at 2.16, Zr at 2.29, Zr at 2.36 Å"}, {"atom": "O13", "spin": 0.14, "from_the_added_atom_angstrom": 2.1, "bonds": "Ag at 2.06, Zr at 2.11, Zr at 2.16, Zr at 2.44 Å"}], "other_minima": [{"uncorrected_energy_over_this_in_hse06_ev": 0.65, "unpaired_electrons": 1, "carriers": "some trapped elsewhere in the film"}], "unpaired_electrons_tried_in_either_method": [1], "starts": {"HSE06": 2, "r²SCAN": 12}, "largest_force_ev_per_angstrom": 0.036, "relaxed_positions_of_atoms_that_moved_over_0.15_angstrom": {"Zr79": [9.64, 7.42, 2.4], "Zr93": [4.13, 6.85, 4.44], "Ag109": [1.24, 7.28, 4.54]}}, {"charge": "+1", "unpaired_electrons": 0, "carriers": "on or beside the defect", "lowest_of_the_charges_tried_at_fermi_levels": "above 1.28 eV and below 4.22 eV", "formation_energy_in_r2scan_ev": -1.11, "correction_included_in_hse06_ev": 0.35, "bonds_of_the_added_Ag": "O at 2.24, O at 2.26, O at 2.37, O at 2.45, O at 2.48 Å", "unpaired_electrons_tried_in_either_method": [0, 2], "starts": {"HSE06": 1, "r²SCAN": 12}, "largest_force_ev_per_angstrom": 0.035, "relaxed_positions_of_atoms_that_moved_over_0.15_angstrom": {"Zr79": [9.64, 7.45, 2.41], "Ag109": [1.17, 7.25, 4.5]}}, {"charge": "0", "unpaired_electrons": 1, "carriers": "on or beside the defect", "formation_energy_in_r2scan_ev": 2.56, "bonds_of_the_added_Ag": "O at 2.40, O at 2.44, O at 2.48, O at 2.53, Zr at 2.95, Zr at 3.14 Å", "atoms_with_most_spin": [{"atom": "Ag109", "spin": 0.3}, {"atom": "Zr83", "spin": 0.18, "from_the_added_atom_angstrom": 3.1, "bonds": "O at 2.09, O at 2.11, O at 2.17, O at 2.23, O at 2.23, O at 2.23, O at 2.24, Ag at 3.14 Å"}, {"atom": "Zr108", "spin": 0.15, "from_the_added_atom_angstrom": 2.9, "bonds": "O at 2.11, O at 2.13, O at 2.13, O at 2.17, O at 2.21, O at 2.24, O at 2.30, Ag at 2.95 Å"}], "unpaired_electrons_tried_in_either_method": [1], "starts": {"HSE06": 1, "r²SCAN": 12}, "largest_force_ev_per_angstrom": 0.023, "relaxed_positions_of_atoms_that_moved_over_0.15_angstrom": {"O2": [1.04, 1.37, 7.39], "O9": [9.91, 6.03, 0.52], "O13": [10.68, 10.25, 3.16], "O20": [6.26, 11.65, 3.94], "O22": [10.17, 2.69, 4.46], "O23": [7.63, 6.62, 6.55], "O27": [3.56, 10.85, 4.67], "O28": [9.32, 0.03, 4.83], "O29": [1.73, 0.67, 1.92], "O35": [0.74, 6.95, 2.02], "O39": [9.53, 9.08, 1.18], "O46": [8.14, 9.45, 6.19], "O57": [8.88, 8.25, 3.98], "O59": [4.15, -0.44, 2.03], "O67": [5.07, 6.64, 6.29], "O69": [1.22, -0.22, 4.86], "O72": [5.89, 9.59, 5.24], "Zr78": [8.71, 5.96, 9.91], "Zr79": [9.51, 7.3, 2.17], "Zr80": [0.33, 10.75, 0.72], "Zr81": [10.84, 0.89, 3.68], "Zr83": [2.34, -1.05, 3.2], "Zr94": [7.29, 7.99, 5.17], "Zr101": [3.95, 1.04, 11.57], "Zr108": [10.06, 9.6, 5.27], "Ag109": [1.07, 7.6, 4.35]}}, {"charge": "−1", "unpaired_electrons": 0, "carriers": "on or beside the defect", "lowest_of_the_charges_tried_at_fermi_levels": "above 4.22 eV", "formation_energy_in_r2scan_ev": 5.66, "correction_included_in_hse06_ev": -0.22, "bonds_of_the_added_Ag": "O at 2.51, O at 2.55, Zr at 2.81, Zr at 2.93 Å", "unpaired_electrons_tried_in_either_method": [0], "starts": {"HSE06": 1, "r²SCAN": 18}, "largest_force_ev_per_angstrom": 0.047, "relaxed_positions_of_atoms_that_moved_over_0.15_angstrom": {"O5": [1.67, 9.37, 1.44], "O6": [8.92, 8.06, 9.6], "O9": [9.87, 6.01, 0.54], "O13": [10.64, 10.31, 3.1], "O17": [-0.71, 7.87, 6.12], "O20": [6.23, 11.68, 3.94], "O22": [10.18, 2.71, 4.46], "O23": [7.58, 6.6, 6.54], "O27": [3.5, 10.87, 4.69], "O28": [9.29, 0.05, 4.8], "O29": [1.74, 0.69, 1.91], "O35": [0.78, 6.92, 1.89], "O39": [9.56, 9.06, 1.17], "O46": [8.11, 9.47, 6.22], "O57": [8.8, 8.3, 3.96], "O59": [4.17, -0.45, 2.03], "O67": [5.03, 6.61, 6.3], "O69": [1.16, -0.17, 4.84], "O70": [3.55, 8.64, 3.14], "Zr78": [8.7, 5.95, 9.92], "Zr79": [9.55, 7.32, 2.22], "Zr80": [0.34, 10.76, 0.73], "Zr81": [10.85, 0.91, 3.67], "Zr83": [2.29, -1.11, 3.24], "Zr94": [7.27, 8.01, 5.2], "Zr101": [3.94, 1.03, 11.59], "Zr108": [10.04, 9.6, 5.26], "Ag109": [1.02, 7.75, 4.3]}}]}